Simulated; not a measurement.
{"formula": "Sc3AuAl2", "space_group": "P4/mmm", "property": "plasma frequency and Fermi velocity", "method": {"name": "r²SCAN", "program": "The DFT code and BoltzTraP2 26.3.1", "known_error": "In our tests on 28 metals, its plasma frequencies missed the measured ones by 13% in the median and were mostly too high, most of all in the magnets Fe and FeSn, at 1.7 and 2.6 times the measured."}, "notes": ["BoltzTraP2 interpolated the bands from 2800 irreducible k-points. The sums over the Fermi surface are at 300 K, without spin–orbit coupling. The plasma frequency is Drude's, unscreened. All electrons are taken to have one mean free path λ, which isn't calculated. Correlations that make electrons heavier are left out."], "structure": {"cell": {"a": 3.426, "c": 9.893}, "sites": [["Sc", "1a", 0, 0, 0], ["Sc", "2g", 0, 0, 0.336], ["Au", "1d", 0.5, 0.5, 0.5], ["Al", "2h", 0.5, 0.5, 0.1649]], "relaxed_in": "r²SCAN", "starting_structure": "a calculated one from the Alexandria database"}, "values": {"plasma_frequency_eV": 3.39, "rms_fermi_velocity_1e5_m_per_s": 3.94, "resistivity_times_mean_free_path_1e-16_ohm_m2": 17.8, "lowest_plasma_frequency_eV": 2.54, "highest_plasma_frequency_eV": 3.74, "resistivity_times_mean_free_path_along_best_axis_1e-16_ohm_m2": 14.9, "resistivity_times_mean_free_path_along_worst_axis_1e-16_ohm_m2": 29.4}, "ground_state": {"method": "r²SCAN", "program": "dft", "energy_above_hull_meV_per_atom": 37, "magnetic_order": "none"}, "notes_on_the_results": {"notes": ["The plasma frequency is 3.74 eV in the ab plane and 2.54 along c, with a root mean square of 3.39. On their own k-mesh, these sums have 0.55 states per eV and atom at the Fermi level.", "The resistivity times λ is 14.9 × 10⁻¹⁶ Ω m² in the ab plane and 29.4 along c, with a harmonic mean of 17.8."]}, "run_times": {"this_property": ["r²SCAN single point with band energies, 2 runs (6 atoms, 384 k-points): 11 s (bands at 72 k-points) and 13 s (bands at 180 k-points) on 4 vCPUs (AMD EPYC).", "r²SCAN single point with band energies, 8 runs (6 atoms, 384 k-points): from 6 s (bands at 320 k-points) to 13 s (bands at 1,050 k-points) on 16 vCPUs (AMD EPYC), summing to 73 s.", "BoltzTraP2, band interpolation and Boltzmann transport, 5 runs (6 atoms, 6 bands): from 5 s (72 irreducible k-points) to 67 s (2,800 irreducible k-points) on 4 vCPUs (AMD EPYC), summing to 94 s.", "Together these used 27 vCPU-minutes."]}}